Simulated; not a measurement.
{"material": "La₀.₅Bi₀.₅Ga₀.₇₅Sc₀.₂₅O₃/CaSnO₃ on La₀.₅Bi₀.₅Ga₀.₇₅Sc₀.₂₅O₃(001)", "family": "junctions of perovskite oxides", "design": {"substrate": "La0.5Bi0.5Ga0.75Sc0.25O3", "face": "001", "first": "La0.5Bi0.5Ga0.75Sc0.25O3", "second": "CaSnO3"}, "junction": "La₀.₅Bi₀.₅Ga₀.₇₅Sc₀.₂₅O₃/CaSnO₃ on La₀.₅Bi₀.₅Ga₀.₇₅Sc₀.₂₅O₃(001)", "structure": "perovskite", "substrate": "La₀.₅Bi₀.₅Ga₀.₇₅Sc₀.₂₅O₃", "face": "(001)", "method": {"program": "dft", "version": "0.2.0 for most permittivities and relaxations of superlattices", "settings": "PAW at 520 eV. Each layer is relaxed in r²SCAN as a strained bulk crystal. Its band edges are those of a dielectric-dependent hybrid, which is PBE0 with its share of exact exchange set once to the inverse of the layer's electronic permittivity in r²SCAN. r²SCAN adds the shifts from a finer k-mesh and from spin–orbit coupling. The potentials at the atoms of an r²SCAN superlattice line up the two layers, whose middles are held while the interfaces relax, and the barriers are the mean of its two interfaces'."}, "check_against_measurements": {"summary": "The barrier for holes was compared with five measured junctions (Schafranek et al., 2011; Treske et al., 2015; Baniecki et al., 2017; Kim et al., 2019; Hoffmann et al., 2026), which are too few for a verdict. Two of the five are photoemission values that their authors think 0.3 and 0.4 eV too small, and two more junctions were left out since laboratories disagree. Its mean error was 0.58 eV in a value, more than the measured values' mean size of 0.34 eV, and 0.43 eV in a change between two junctions, which beats predicting no change (0.73 eV) only through one of the five. Two barriers calculated as 1.1 eV were measured as 0.16 and 0.30 eV, and one calculated as −0.54 eV as 0.15 eV. HSE06, which hadn't been chosen beforehand, did better on the same five, with 0.37 eV in a value and 0.16 eV in a change. The barrier for electrons did worse than predicting no change, with a mean error of 1.2 eV on six junctions, whose values were derived from valence offsets and gaps, or from tunnelling fits that their authors call underestimates (Kim et al., 2017 and 2019; Cho et al., 2021). Alloys and the gaps are unchecked.", "properties": {"barrier for holes": {"bar": "missed, with too few cases, an error in a change of 0.43 eV, against a bar of 0.35 and 0.73 for predicting no change, and an error in a value of 0.58 eV, against a bar of 0.17", "least_change_taken_as_resolved": "0.75 eV"}}, "failed": {"barrier for electrons": "an error in a change of 0.83 eV, against a bar of 0.13 and 0.27 for predicting no change"}}, "warnings": "An alloy is one small ordered cell, the interfaces are undoped, and the atoms don't vibrate. Whether a layer could be grown, or would relax its strain, separate or take another structure, is untested. Each bulk layer keeps a centre of inversion, so a ferroelectric is calculated unpolarised. The superlattice's free planes can polarise. In five junctions with a titanate, barring their moves in the plane changed the r²SCAN line-up by up to 0.05 eV. Relaxed in the DFT code's r²SCAN, eleven alloys' lattice constants lay from 0.1% below to 0.8% above the interpolated ones, so an alloy's strains can be out by that much. Two B cations in equal amounts are in rock-salt order, whose gap may be far from a random alloy's. The layers share an AO plane at one interface and a BO₂ plane at the other, and the barriers are the mean of the two. Those planes leave no charge even where the cations' valences differ, so any electron gas is left out.", "definitions": "The barrier for electrons is the second layer's conduction edge less the first's, and that for holes is the first's valence edge less the second's. Of the four methods, the last is the result, and the only one that the check against measurements speaks of. The substrate only sets the lattice in the plane. Strain is positive under tension, against a lattice that in an alloy is interpolated linearly between calculated ones.", "barriers_from_the_first_layer_into_the_second_eV": {"r²SCAN": {"electrons": -1.313, "holes": 0.956}, "HSE06": {"electrons": -1.353, "holes": 1.22}, "dielectric-dependent hybrid": {"electrons": -1.169, "holes": 1.586}, "that hybrid with spin–orbit coupling": {"electrons": -0.426, "holes": 1.582}}, "calculated_alignment": "staggered (type II)", "layers": [{"material": "La₀.₅Bi₀.₅Ga₀.₇₅Sc₀.₂₅O₃", "is_an_ordered_model_of_an_alloy": true, "strains_along_the_cell_vectors_in_the_plane_percent": [0.0, 0.0], "principal_strains_in_the_plane_percent": [0.0, 0.0], "strain_along_the_growth_percent": 0.26, "mean_bonds_A": {"Ga–O": 1.998, "Sc–O": 2.081}, "mean_B_O_B_angles_degrees": {"in the plane": 153.4, "across the plane": 153.3}, "electronic_permittivity_r2scan": 5.35, "share_of_exact_exchange": 0.187, "orbitals_of_the_edges_r2scan": {"valence": {"O 2p": 0.829, "Ga 4p": 0.005, "Bi 6s": 0.145}, "conduction": {"O 2s": 0.062, "O 2p": 0.126, "Ga 4s": 0.01, "Ga 4p": 0.017, "Sc 3d": 0.068, "La 5d": 0.074, "La 4f": 0.025, "Bi 6p": 0.611}}, "gap_eV": {"r²SCAN": 3.734, "HSE06": 4.456, "dielectric-dependent hybrid": 4.69, "that hybrid with spin–orbit coupling": 3.954}, "structure_before_relaxing_A": {"symbols": ["O", "O", "O", "O", "O", "O", "O", "O", "O", "O", "O", "O", "Ga", "Ga", "Ga", "Sc", "La", "Bi", "La", "Bi"], "cell": [[5.551, 0.0, 0.0], [0.0, 5.551, 0.0], [0.0, 0.0, 7.851]], "positions": [[1.248975, 1.526525, -0.196257], [4.024475, 1.248975, 0.196257], [1.526525, 4.302025, -0.196257], [4.302025, 4.024475, 0.196257], [0.277575, 0.0, 1.96275], [2.497925, 2.7755, 1.96275], [1.248975, 1.526525, 4.121757], [4.024475, 1.248975, 3.729243], [1.526525, 4.302025, 4.121757], [4.302025, 4.024475, 3.729243], [-0.277575, 0.0, 5.88825], [3.053075, 2.7755, 5.88825], [0.0, 0.0, 0.0], [2.7755, 2.7755, 0.0], [0.0, 0.0, 3.9255], [2.7755, 2.7755, 3.9255], [2.7755, 0.0, 1.96275], [0.0, 2.7755, 1.96275], [2.7755, 0.0, 5.88825], [0.0, 2.7755, 5.88825]]}, "structure_after_relaxing_A": {"symbols": ["O", "O", "O", "O", "O", "O", "O", "O", "O", "O", "O", "O", "Ga", "Ga", "Ga", "Sc", "La", "Bi", "La", "Bi"], "cell": [[5.551, 0.0, 0.0], [0.0, 5.551, 0.0], [-0.013324, -0.049227, 7.871455]], "positions": [[1.142327, 1.563071, 7.526308], [3.945906, 1.168184, 0.30598], [1.59177, 4.333589, 7.565475], [4.395348, 3.938702, 0.345147], [0.419124, 0.168283, 1.936312], [2.303423, 2.823651, 1.895327], [1.097146, 1.565761, 4.288713], [3.935852, 1.065052, 3.662312], [1.601824, 4.43672, 4.209143], [4.440529, 3.936011, 3.582741], [5.118552, -0.21751, 5.935142], [3.234252, 2.678121, 5.976127], [0.0, -0.0, -0.0], [2.7755, 2.7755, -0.0], [-0.006662, -0.024614, 3.935727], [2.768838, 2.750886, 3.935727], [2.829606, -0.198552, 1.948066], [-0.008359, 2.504604, 1.921659], [2.70807, 0.149325, 5.923388], [-0.004965, 2.997169, 5.949796]]}}, {"material": "CaSnO₃", "is_an_ordered_model_of_an_alloy": false, "strains_along_the_cell_vectors_in_the_plane_percent": [-0.75, -0.75], "principal_strains_in_the_plane_percent": [-0.75, -0.75], "strain_along_the_growth_percent": 0.46, "mean_bonds_A": {"Sn–O": 2.057}, "mean_B_O_B_angles_degrees": {"in the plane": 146.8, "across the plane": 146.5}, "electronic_permittivity_r2scan": 3.91, "share_of_exact_exchange": 0.256, "orbitals_of_the_edges_r2scan": {"valence": {"O 2p": 0.989, "Ca 3p": 0.005}, "conduction": {"O 2s": 0.25, "O 2p": 0.217, "Sn 5s": 0.387, "Ca 3s": 0.007, "Ca 4s": 0.138}}, "gap_eV": {"r²SCAN": 3.377, "HSE06": 4.323, "dielectric-dependent hybrid": 5.107, "that hybrid with spin–orbit coupling": 5.11}, "structure_before_relaxing_A": {"symbols": ["O", "O", "O", "O", "O", "O", "O", "O", "O", "O", "O", "O", "Sn", "Sn", "Sn", "Sn", "Ca", "Ca", "Ca", "Ca"], "cell": [[5.551, 0.0, 0.0], [0.0, 5.551, 0.0], [0.0, 0.0, 7.944851]], "positions": [[1.248975, 1.526525, -0.198639], [4.024475, 1.248975, 0.198639], [1.526525, 4.302025, -0.198639], [4.302025, 4.024475, 0.198639], [0.277526, 0.0, 1.986213], [2.497974, 2.7755, 1.986213], [1.248975, 1.526525, 4.171064], [4.024475, 1.248975, 3.773787], [1.526525, 4.302025, 4.171064], [4.302025, 4.024475, 3.773787], [-0.277526, 0.0, 5.958638], [3.053026, 2.7755, 5.958638], [0.0, 0.0, 0.0], [2.7755, 2.7755, 0.0], [0.0, 0.0, 3.972425], [2.7755, 2.7755, 3.972425], [2.7755, 0.0, 1.986213], [0.0, 2.7755, 1.986213], [2.7755, 0.0, 5.958638], [0.0, 2.7755, 5.958638]]}, "structure_after_relaxing_A": {"symbols": ["O", "O", "O", "O", "O", "O", "O", "O", "O", "O", "O", "O", "Sn", "Sn", "Sn", "Sn", "Ca", "Ca", "Ca", "Ca"], "cell": [[5.551, 0.0, 0.0], [0.0, 5.551, 0.0], [0.0, 0.0, 7.945266]], "positions": [[1.100307, 1.666251, 7.517208], [3.875807, 1.109249, 0.428057], [1.675193, 4.441751, 7.517208], [4.450693, 3.884749, 0.428057], [0.563148, 0.19967, 1.986316], [2.212352, 2.97517, 1.986316], [1.100307, 1.666251, 4.40069], [3.875807, 1.109249, 3.544576], [1.675193, 4.441751, 4.40069], [4.450693, 3.884749, 3.544576], [4.987852, -0.19967, 5.958949], [3.338648, 2.57583, 5.958949], [-0.0, 0.0, 0.0], [2.7755, 2.7755, 0.0], [0.0, 0.0, 3.972633], [2.7755, 2.7755, 3.972633], [2.83997, -0.26944, 1.986316], [-0.06447, 2.50606, 1.986316], [2.71103, 0.26944, 5.958949], [0.06447, 3.04494, 5.958949]]}}], "superlattice": {"thicknesses_A": {"CaSnO₃": 21.8, "La₀.₅Bi₀.₅Ga₀.₇₅Sc₀.₂₅O₃": 25.6}, "atoms_held": [1, 3, 6, 8, 11, 14, 17, 20, 23, 26, 29, 31, 34, 36, 39, 42, 45, 48, 51, 53, 56, 59, 63, 66, 70, 73, 76, 79, 82, 85, 89, 92, 95, 98, 102, 105, 108, 111, 115, 118], "structure_before_relaxing_A": {"symbols": ["O", "O", "O", "O", "O", "O", "O", "O", "O", "O", "O", "O", "O", "O", "O", "O", "O", "O", "O", "O", "O", "O", "O", "O", "O", "O", "O", "O", "O", "O", "O", "O", "O", "Sn", "Sn", "Sn", "Sn", "Sn", "Sn", "Sn", "Sn", "Sn", "Sn", "Sn", "Ca", "Ca", "Ca", "Ca", "Ca", "Ca", "Ca", "Ca", "Ca", "Ca", "Ca", "O", "O", "O", "O", "O", "O", "O", "O", "O", "O", "O", "O", "O", "O", "O", "O", "O", "O", "O", "O", "O", "O", "O", "O", "O", "O", "O", "O", "O", "O", "O", "O", "O", "O", "O", "O", "O", "O", "O", "Ga", "Ga", "Ga", "Ga", "Ga", "Ga", "Ga", "Ga", "Ga", "Ga", "Sc", "Sc", "Sc", "La", "La", "La", "Bi", "Bi", "Bi", "La", "La", "La", "La", "Bi", "Bi", "Bi"], "cell": [[5.551, 0.0, 0.0], [0.0, 5.551, 0.0], [-0.043303, -0.159988, 47.43171]], "positions": [[1.057004, 1.506263, 47.003653], [1.100307, 1.666251, 7.517208], [1.100307, 1.666251, 15.462474], [3.875807, 1.109249, 8.373323], [3.875807, 1.109249, 16.318589], [1.63189, 4.281763, 47.003653], [1.675193, 4.441751, 7.517208], [1.675193, 4.441751, 15.462474], [4.450693, 3.884749, 8.373323], [4.450693, 3.884749, 16.318589], [0.563148, 0.19967, 1.986316], [0.563148, 0.19967, 9.931582], [0.563148, 0.19967, 17.876848], [2.212352, 2.97517, 1.986316], [2.212352, 2.97517, 9.931582], [2.212352, 2.97517, 17.876848], [1.100307, 1.666251, 4.40069], [1.100307, 1.666251, 12.345956], [1.100307, 1.666251, 20.291222], [3.875807, 1.109249, 3.544576], [3.875807, 1.109249, 11.489842], [3.875807, 1.109249, 19.435108], [1.675193, 4.441751, 4.40069], [1.675193, 4.441751, 12.345956], [1.675193, 4.441751, 20.291222], [4.450693, 3.884749, 3.544576], [4.450693, 3.884749, 11.489842], [4.450693, 3.884749, 19.435108], [4.987852, 5.35133, 5.958949], [4.987852, 5.35133, 13.904215], [3.338648, 2.57583, 5.958949], [3.338648, 2.57583, 13.904215], [3.338648, 2.57583, 21.849481], [0.0, 0.0, 0.0], [0.0, 0.0, 7.945266], [0.0, 0.0, 15.890532], [2.7755, 2.7755, 7.945266], [2.7755, 2.7755, 15.890532], [0.0, 0.0, 3.972633], [0.0, 0.0, 11.917899], [0.0, 0.0, 19.863165], [2.7755, 2.7755, 3.972633], [2.7755, 2.7755, 11.917899], [2.7755, 2.7755, 19.863165], [2.83997, 5.28156, 1.986316], [2.83997, 5.28156, 9.931582], [2.83997, 5.28156, 17.876848], [5.48653, 2.50606, 1.986316], [5.48653, 2.50606, 9.931582], [5.48653, 2.50606, 17.876848], [2.71103, 0.26944, 5.958949], [2.71103, 0.26944, 13.904215], [0.06447, 3.04494, 5.958949], [0.06447, 3.04494, 13.904215], [0.06447, 3.04494, 21.849481], [1.15232, 1.599991, 23.472198], [1.138996, 1.550764, 31.343653], [1.125672, 1.501537, 39.215108], [3.942575, 1.155877, 24.123325], [3.929251, 1.10665, 31.99478], [3.915927, 1.057423, 39.866236], [3.945906, 1.168184, 0.30598], [1.601763, 4.370509, 23.511365], [1.588439, 4.321282, 31.38282], [1.575115, 4.272055, 39.254276], [4.392017, 3.926395, 24.162492], [4.378693, 3.877168, 32.033947], [4.365369, 3.827941, 39.905402], [4.395348, 3.938702, 0.345147], [0.415793, 0.155976, 25.753658], [0.402469, 0.106749, 33.625112], [0.389145, 0.057522, 41.496568], [2.300092, 2.811344, 25.712672], [2.286768, 2.762117, 33.584128], [2.273444, 2.71289, 41.455582], [1.093815, 1.553454, 28.106058], [1.080491, 1.504227, 35.977514], [1.067167, 1.455, 43.848968], [3.932521, 1.052745, 27.479658], [3.919197, 1.003518, 35.351112], [3.905873, 0.954291, 43.222567], [1.598493, 4.424413, 28.026488], [1.585169, 4.375186, 35.897944], [1.571845, 4.325959, 43.769398], [4.437198, 3.923704, 27.400086], [4.423874, 3.874477, 35.271542], [4.41055, 3.82525, 43.142996], [5.128545, 5.37041, 21.881032], [5.115221, 5.321183, 29.752488], [5.101897, 5.271956, 37.623942], [5.088573, 5.222729, 45.495398], [3.230921, 2.665814, 29.793472], [3.217597, 2.616587, 37.664927], [3.204273, 2.56736, 45.536382], [-0.003331, -0.012307, 23.817345], [-0.016655, -0.061534, 31.6888], [-0.029979, -0.110761, 39.560255], [2.772169, 2.763193, 23.817345], [2.758845, 2.713966, 31.6888], [2.745521, 2.664739, 39.560255], [2.7755, 2.7755, 0.0], [-0.009993, -0.036921, 27.753072], [-0.023317, -0.086148, 35.624528], [-0.036641, -0.135375, 43.495982], [2.765507, 2.738579, 27.753072], [2.752183, 2.689352, 35.624528], [2.738859, 2.640125, 43.495982], [2.826275, 5.340141, 25.765411], [2.812951, 5.290914, 33.636866], [2.799627, 5.241687, 41.508321], [-0.01169, 2.492297, 25.739004], [-0.025014, 2.44307, 33.61046], [5.512662, 2.393843, 41.481914], [2.718063, 0.186245, 21.869278], [2.704739, 0.137018, 29.740733], [2.691415, 0.087791, 37.612188], [2.678091, 0.038564, 45.483643], [-0.008296, 2.984862, 29.767141], [-0.02162, 2.935635, 37.638596], [-0.034944, 2.886408, 45.510052]]}, "structure_after_relaxing_A": {"symbols": ["O", "O", "O", "O", "O", "O", "O", "O", "O", "O", "O", "O", "O", "O", "O", "O", "O", "O", "O", "O", "O", "O", "O", "O", "O", "O", "O", "O", "O", "O", "O", "O", "O", "Sn", "Sn", "Sn", "Sn", "Sn", "Sn", "Sn", "Sn", "Sn", "Sn", "Sn", "Ca", "Ca", "Ca", "Ca", "Ca", "Ca", "Ca", "Ca", "Ca", "Ca", "Ca", "O", "O", "O", "O", "O", "O", "O", "O", "O", "O", "O", "O", "O", "O", "O", "O", "O", "O", "O", "O", "O", "O", "O", "O", "O", "O", "O", "O", "O", "O", "O", "O", "O", "O", "O", "O", "O", "O", "O", "Ga", "Ga", "Ga", "Ga", "Ga", "Ga", "Ga", "Ga", "Ga", "Ga", "Sc", "Sc", "Sc", "La", "La", "La", "Bi", "Bi", "Bi", "La", "La", "La", "La", "Bi", "Bi", "Bi"], "cell": [[5.551, 0.0, 0.0], [0.0, 5.551, 0.0], [-0.043303, -0.159988, 47.43171]], "positions": [[1.101175, 1.487409, 47.046726], [1.100307, 1.666251, 7.517208], [1.097394, 1.668921, 15.458935], [3.875807, 1.109249, 8.373323], [3.87625, 1.11398, 16.329713], [1.587539, 4.200331, 47.095783], [1.675193, 4.441751, 7.517208], [1.678062, 4.448659, 15.476801], [4.450693, 3.884749, 8.373323], [4.448472, 3.887595, 16.315371], [0.560312, 0.214408, 2.018991], [0.563148, 0.19967, 9.931582], [0.554018, 0.219078, 17.876882], [2.233402, 2.956929, 1.976017], [2.212352, 2.97517, 9.931582], [2.205189, 2.956161, 17.87153], [1.099643, 1.661125, 4.416494], [1.100307, 1.666251, 12.345956], [1.085515, 1.67859, 20.335701], [3.866722, 1.09437, 3.547794], [3.875807, 1.109249, 11.489842], [3.852533, 1.092776, 19.485141], [1.667382, 4.435313, 4.398829], [1.675193, 4.441751, 12.345956], [1.698711, 4.472772, 20.203586], [4.455019, 3.88392, 3.539583], [4.450693, 3.884749, 11.489842], [4.421771, 3.90381, 19.405557], [4.978953, 5.347458, 5.969186], [4.987852, 5.35133, 13.904215], [3.337741, 2.576625, 5.955682], [3.338648, 2.57583, 13.904215], [3.259635, 2.687558, 21.859663], [-0.018499, -0.009458, 0.087902], [0.0, 0.0, 7.945266], [-0.003847, 0.00487, 15.887642], [2.7755, 2.7755, 7.945266], [2.774127, 2.774451, 15.885896], [-0.009244, 0.004117, 3.994203], [0.0, 0.0, 11.917899], [-0.000827, -0.006533, 19.854216], [2.773071, 2.769344, 3.957681], [2.7755, 2.7755, 11.917899], [2.762279, 2.77184, 19.855538], [2.830234, 5.260263, 1.975872], [2.83997, 5.28156, 9.931582], [2.833077, 5.272636, 17.876387], [5.500124, 2.53683, 1.968944], [5.48653, 2.50606, 9.931582], [5.479305, 2.51759, 17.871636], [2.704653, 0.271533, 5.94959], [2.71103, 0.26944, 13.904215], [0.063269, 3.043803, 5.957033], [0.06447, 3.04494, 13.904215], [0.027804, 2.974575, 22.076847], [1.196934, 1.559822, 23.519262], [1.138996, 1.550764, 31.343653], [1.126247, 1.503393, 39.219851], [3.976042, 1.178637, 24.096001], [3.929251, 1.10665, 31.99478], [3.922731, 1.061057, 39.865807], [3.836958, 1.112741, 0.374651], [1.591092, 4.349697, 23.540046], [1.588439, 4.321282, 31.38282], [1.577472, 4.273434, 39.257229], [4.353344, 3.961656, 24.152136], [4.378693, 3.877168, 32.033947], [4.368093, 3.829586, 39.903646], [4.414602, 3.863086, 0.378749], [0.401772, 0.161407, 25.768431], [0.402469, 0.106749, 33.625112], [0.393984, 0.059084, 41.493621], [2.318379, 2.802201, 25.719396], [2.286768, 2.762117, 33.584128], [2.277223, 2.710298, 41.458552], [1.083964, 1.566229, 28.088045], [1.080491, 1.504227, 35.977514], [1.070205, 1.454534, 43.858001], [3.925263, 1.041361, 27.494192], [3.919197, 1.003518, 35.351112], [3.916502, 0.964905, 43.209861], [1.611729, 4.43299, 28.020988], [1.585169, 4.375186, 35.897944], [1.573887, 4.328737, 43.759772], [4.450883, 3.915063, 27.42044], [4.423874, 3.874477, 35.271542], [4.406406, 3.834176, 43.131319], [5.120979, 5.360807, 21.862661], [5.121804, 5.323363, 29.755394], [5.101897, 5.271956, 37.623942], [5.075659, 5.261875, 45.474327], [3.231422, 2.663996, 29.795812], [3.217597, 2.616587, 37.664927], [3.220567, 2.535572, 45.560732], [0.011529, -0.034125, 23.821167], [-0.016655, -0.061534, 31.6888], [-0.027968, -0.110435, 39.555862], [2.780099, 2.774191, 23.803224], [2.758845, 2.713966, 31.6888], [2.7467, 2.665639, 39.561422], [2.782984, 2.764665, 0.118521], [-0.009466, -0.040963, 27.758839], [-0.023317, -0.086148, 35.624528], [-0.032143, -0.140661, 43.472831], [2.778566, 2.740983, 27.75317], [2.752183, 2.689352, 35.624528], [2.750791, 2.648453, 43.50829], [2.837429, 5.343781, 25.770683], [2.812951, 5.290914, 33.636866], [2.802307, 5.243575, 41.507813], [0.032341, 2.468024, 25.731918], [-0.025014, 2.44307, 33.61046], [5.514024, 2.397193, 41.467008], [2.736878, 0.190259, 21.986779], [2.706865, 0.137614, 29.741869], [2.691415, 0.087791, 37.612188], [2.676763, 0.052288, 45.482771], [-0.010429, 2.985453, 29.756474], [-0.02162, 2.935635, 37.638596], [-0.027058, 2.82888, 45.485936]]}}, "run_times": ["r²SCAN relaxation of a strained layer in the DFT code, 4 runs (20 atoms): 21 to 84 s each on 16 vCPUs (AMD EPYC).", "r²SCAN bands and permittivity of a strained layer in the DFT code, 2 runs (20 atoms): 67 to 126 s each on 16 vCPUs (AMD EPYC).", "r²SCAN, HSE06, dielectric-dependent hybrid and spin–orbit levels of a strained layer in the DFT code, 2 runs (20 atoms): 142 to 295 s each on 16 vCPUs (AMD EPYC, Intel Xeon).", "r²SCAN relaxation of the superlattice (120 atoms): 187 s on 16 vCPUs (AMD EPYC)."]}